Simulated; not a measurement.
{"formula": "Cs3AsCl6", "space_group": "P2_1/c", "property": "orbital make-up of the electronic states", "method": {"name": "r²SCAN+rVV10, with Löwdin's projections of the states", "program": "our DFT code", "known_error": "In our tests on 61 crystals, our DFT code and VASP agreed within 0.05 eV on a centre and 1 point on a share nine times in ten, but another choice of orbitals often changes a share by 10 to 60% of itself, and typically moves a centre by 0.1 eV, or by 0.3 for an early metal's d and 0.7 for a metal's p."}, "notes": ["Our DFT code projects the states on free atoms' orbitals, made orthogonal by Löwdin's method, and our own script averages over energy, so counts and shares are approximate.", "A shell's centre is the mean energy of the middle 80% of its filled states, over all its element's atoms, and its marks are the means around their 10% and 90% points. Its count includes its share of the bonds, so a formally empty shell has one too.", "Energies are from the valence-band top, and states are counted down to −17 eV. A shell may have gaps between its marks, so its centre is a mean and needn't be a level. Weight in a distant band can pull a mark far out, and the centre too.", "The shares of the highest filled and the lowest empty state are means over any states that are degenerate with them. Those within 0.3 eV can differ, since a flatter band nearby can outweigh that state.", "The rest of the states lies in shells that aren't named, such as most elements' outer s, or in no orbital, as between the atoms. Most metals' empty p shells aren't projected on, so their neighbours' counts and shares take in part of that weight.", "The empty d shell of Cs isn't projected on, so the other atoms' shares take in part of that weight.", "These states are calculated without spin–orbit coupling, which would split Cs 5p.", "The remaining notes are on the crystal's structure and ground state.", "The gap of a halide in r²SCAN+rVV10 is typically 25 to 35% too narrow, by our tests."], "caution": "The crystal's structure or ground state is in some doubt; see the notes after the results.", "structure": {"cell": {"a": 7.522, "b": 8.292, "c": 13.58, "beta": 123.99}, "sites": [["Cs", "2a", 0, 0, 0], ["Cs", "4e", 0.2823, 0.0742, 0.7532], ["As", "2d", 0.5, 0, 0.5], ["Cl", "4e", 0.2035, 0.0251, 0.2855], ["Cl", "4e", 0.2546, 0.6541, 0.0358], ["Cl", "4e", 0.3947, 0.2371, 0.0459]], "relaxed_in": "r²SCAN+rVV10", "starting_structure": "a calculated one from the Alexandria database"}, "values": {"filled_shells": {"Cs 5p": {"electrons_per_atom": 6.0, "centre_eV": -6.87, "lower_mark_eV": -7.1, "upper_mark_eV": -6.6}, "As 4s": {"electrons_per_atom": 2.0, "centre_eV": -8.91, "lower_mark_eV": -15.0, "upper_mark_eV": -0.2}, "As 4p": {"electrons_per_atom": 2.2, "centre_eV": null, "lower_mark_eV": null, "upper_mark_eV": -3.8}, "Cl 3p": {"electrons_per_atom": 5.6, "centre_eV": -1.78, "lower_mark_eV": -3.7, "upper_mark_eV": -0.9}}, "shares_within_0.3_eV_of_the_valence_band_top_percent": {"Cl 3p": 77, "As 4s": 19, "the rest": 4}, "shares_within_0.3_eV_of_the_conduction_band_bottom_percent": {"As 4p": 55, "Cl 3p": 27, "the rest": 18}, "shares_of_the_highest_filled_state_percent": {"Cl 3p": 77, "As 4s": 19, "the rest": 3}, "shares_of_the_lowest_empty_state_percent": {"As 4p": 52, "Cl 3p": 23, "the rest": 25}}, "ground_state": {"method": "r²SCAN+rVV10", "program": "our DFT code", "energy_above_hull_meV_per_atom": 64, "magnetic_order": "none"}, "notes_on_the_results": {"notes": ["Part of As 4p lies far down, among the s bands, which pull its lower mark down to −14.3 eV, and can pull its centre too, which comes out at −5.11 eV, so neither is given as a value.", "The highest energy at which Cs 5p holds most of the states is −6.70 eV, and the next band begins 2.60 eV above that.", "The remaining notes are on the crystal's structure and ground state.", "Learned potentials relaxed some other structures of this formula and put them higher, and DFT didn't calculate them, so one may still be lower."]}, "run_times": {"this_property": ["Our DFT code, r²SCAN+rVV10 single point with density of states (20 atoms, 36 k-points, 280-point k-mesh for the density of states): 73 s on 16 vCPUs (Intel Xeon)."]}}